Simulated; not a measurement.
{"formula": "Mg3AgZn2", "space_group": "P4/mmm", "property": "orbital make-up of the electronic states", "method": {"name": "r²SCAN, with Löwdin's projections of the states", "program": "our DFT code", "known_error": "In our tests on 61 crystals, our DFT code and VASP agreed within 0.05 eV on a centre and 1 point on a share nine times in ten, but another choice of orbitals often changes a share by 10 to 60% of itself, and typically moves a centre by 0.1 eV, or by 0.3 for an early metal's d and 0.7 for a metal's p."}, "notes": ["Our DFT code projects the states on free atoms' orbitals, made orthogonal by Löwdin's method, and our own script averages over energy, so counts and shares are approximate.", "A shell's centre is the mean energy of the middle 80% of its filled states, over all its element's atoms, and its marks are the means around their 10% and 90% points. Its count includes its share of the bonds, so a formally empty shell has one too.", "In our tests against measurement (in arXiv:1505.05245 and arXiv:2007.11150), r²SCAN put the d states of Zn and Cd 1.6 to 3.2 eV too high.", "Energies are from the Fermi level, and states are counted down to −12 eV, or −17 for Zn 3d. A shell may have gaps between its marks, so its centre is a mean and needn't be a level. Weight in a distant band can pull a mark far out, and the centre too.", "Densities of states are of both spins, and are converged to about 5%, except beside narrow peaks and in dips. Those at the Fermi level are averaged over about 0.1 eV, so beside a steep edge they take in its tail."], "caution": "Some of these results are doubtful; see the notes after them.", "values": {"filled_shells": {"Ag 4d": {"electrons_per_atom": 9.9, "centre_eV": -5.53, "lower_mark_eV": -6.1, "upper_mark_eV": -4.8}, "Zn 3d": {"electrons_per_atom": 10.0, "centre_eV": -7.7, "lower_mark_eV": -7.9, "upper_mark_eV": -7.5}}, "states_at_the_fermi_level_per_eV_per_atom": 0.27, "mean_states_per_eV_per_atom_in_ranges_from_the_fermi_level": {"−1.5 to 0 eV": 0.29, "−0.3 to 0 eV": 0.28, "0 to 0.3 eV": 0.25, "0 to 1.5 eV": 0.29}, "shares_at_the_fermi_level_percent": {"Ag 4d": 1, "the rest": 98}, "states_at_the_fermi_level_per_eV_per_atom_of_its_element": {"Ag 4d": 0.024, "Zn 3d": 0.004}}, "structure": {"cell": {"a": 3.307, "c": 9.647}, "sites": [["Mg", "1a", 0, 0, 0], ["Mg", "2g", 0, 0, 0.3305], ["Ag", "1d", 0.5, 0.5, 0.5], ["Zn", "2h", 0.5, 0.5, 0.1638]], "relaxed_in": "r²SCAN", "starting_structure": "a calculated one from the Alexandria database"}, "ground_state": {"method": "r²SCAN", "program": "our DFT code", "energy_above_hull_meV_per_atom": 45, "magnetic_order": "none"}, "notes_on_the_results": {"notes": ["Within 1.5 eV of the Fermi level the density of states, per eV and atom and averaged over about 0.1 eV, is highest (0.33) at +1.45 eV. Within 1.5 eV of the Fermi level it is lowest (0.25) at +0.15 eV.", "The rest of the states lies in shells that aren't named, such as most elements' outer s, or in no orbital, as between the atoms. At the Fermi level it is so large that the named shells are a poor description. Most metals' empty p shells aren't projected on, so their neighbours' counts and shares take in part of that weight."]}, "run_times": {"this_property": ["Our DFT code, r²SCAN single point with density of states (6 atoms, 484 k-points, 2,800-point k-mesh for the density of states): 26 s on 4 vCPUs (AMD EPYC)."]}}